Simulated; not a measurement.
{"formula": "SnN2S2", "space_group": "C2/m", "property": "Seebeck coefficient against doping and temperature", "of": {"carriers": "electrons"}, "method": {"name": "Boltzmann equation at a constant relaxation time, on r²SCAN's bands with spin–orbit coupling and without rVV10", "program": "The DFT code and BoltzTraP2 26.3.1", "known_error": "In our only tests with gaps over 1 eV in r²SCAN, on three oxides and TiCoSb, whose gaps reach 2.2 eV, it fell short of all 14 measured coefficients, typically by a third. Our checks add no k-points between the lines that a note describes, so a value can occasionally be off by several times what they show, above all where many bands cross near an edge, as in a supercell."}, "notes": ["Each mass is that of one parabolic band with as many electrons and the same conductivity or Seebeck coefficient.", "While one sign of carrier conducts, the coefficient depends on how the relaxation time changes with energy, and not on its length. The second set of values has scattering in proportion to the density of states, which in doped crystals missed measurements by more, nearly always falling short, and sometimes had the wrong sign.", "The highest power factor is sought among the dopings of 10¹⁷ to 10²¹ per cm³ that give the coefficient the carriers' own sign, and leave the Fermi level within 0.5 eV of the gap.", "Doping only moves the Fermi level in the static crystal's bands, which is crude at 10²¹ per cm³. Phonon drag and polarons are left out, and whether the crystal can be so doped or so heated isn't calculated.", "The remaining notes are on the crystal's structure and ground state.", "The gap in r²SCAN+rVV10 is typically 20 to 30% too narrow, by our tests."], "caution": "Some of these results are doubtful; see the notes after them.", "structure": {"cell": {"a": 6.34, "b": 3.655, "c": 9.993, "beta": 107.83}, "sites": [["Sn", "2a", 0, 0, 0], ["N", "4i", 0.0787, 0, 0.5425], ["S", "4i", 0.4075, 0, 0.1539]], "relaxed_in": "r²SCAN+rVV10", "starting_structure": "a calculated one from the Alexandria database"}, "values": {"net_doping_per_cm3": [1e+18, 1e+19, 1e+20, 1e+21], "seebeck_coefficient_microvolt_per_K": {"300 K": [-598, -400, -204, -42], "600 K": [-662, -463, -265, -79], "900 K": [-697, -498, -300, -107]}, "seebeck_coefficient_with_scattering_by_density_of_states_microvolt_per_K": {"300 K": [-574, -377, -191, -38], "600 K": [-651, -453, -257, -73], "900 K": [-687, -489, -291, -98]}, "seebeck_coefficient_by_axis_microvolt_per_K": {"best conducting": {"300 K": [-591, -393, -199, -41], "600 K": [-658, -459, -262, -78], "900 K": [-694, -496, -298, -106]}, "second": {"300 K": [-606, -408, -211, -43], "600 K": [-666, -468, -269, -80], "900 K": [-700, -501, -303, -108]}, "third": {"300 K": [-510, -312, -121, -14], "600 K": [-582, -384, -189, -37], "900 K": [-626, -427, -231, -63]}}, "conductivity_over_relaxation_time_1e18_per_ohm_m_s": {"300 K": [0.048, 0.48, 4.7, 44], "600 K": [0.046, 0.46, 4.6, 43], "900 K": [0.045, 0.45, 4.4, 42]}, "conductivity_over_relaxation_time_by_axis_1e18_per_ohm_m_s": {"best conducting": {"300 K": [0.078, 0.78, 7.6, 67], "600 K": [0.072, 0.72, 7.1, 65], "900 K": [0.069, 0.69, 6.8, 63]}, "second": {"300 K": [0.064, 0.64, 6.6, 65], "600 K": [0.066, 0.66, 6.6, 64], "900 K": [0.065, 0.65, 6.4, 62]}, "third": {"300 K": [0.00055, 0.0053, 0.039, 0.097], "600 K": [0.00027, 0.0027, 0.023, 0.094], "900 K": [0.00018, 0.0018, 0.017, 0.089]}}, "undoped_seebeck_coefficient_microvolt_per_K": {"900 K": -430}, "undoped_seebeck_coefficient_with_scattering_by_density_of_states_microvolt_per_K": {"900 K": -952}, "undoped_seebeck_coefficient_by_axis_microvolt_per_K": {"best conducting": {"900 K": -420}, "second": {"900 K": -442}, "third": {"900 K": -367}}, "undoped_conductivity_over_relaxation_time_1e18_per_ohm_m_s": {"900 K": 0.00016}, "undoped_conductivity_over_relaxation_time_by_axis_1e18_per_ohm_m_s": {"best conducting": {"900 K": 0.00025}, "second": {"900 K": 0.00023}, "third": {"900 K": 6.4e-07}}, "undoped_carriers_of_each_sign_per_cm3": {"900 K": 2400000000000000.0}, "fermi_level_above_the_conduction_band_bottom_eV": {"300 K": [-0.12, -0.06, 0.01, 0.18], "600 K": [-0.28, -0.16, -0.03, 0.18], "900 K": [-0.46, -0.28, -0.1, 0.17]}, "conductivity_mass_in_electron_masses": {"300 K": [0.59, 0.59, 0.6, 0.64], "600 K": [0.61, 0.61, 0.62, 0.65], "900 K": [0.63, 0.63, 0.64, 0.67]}, "seebeck_mass_in_electron_masses": {"300 K": [2.2, 2.2, 2.2, 1.4], "600 K": [1.8, 1.8, 1.8, 1.4], "900 K": [1.6, 1.6, 1.6, 1.3]}, "highest_power_factor_over_relaxation_time_1e10_W_per_m_K2_s": {"300 K": 21, "600 K": 40, "900 K": 58}, "doping_at_that_power_factor_per_cm3": {"300 K": 2e+20, "600 K": 3e+20, "900 K": 4e+20}, "seebeck_coefficient_at_that_power_factor_microvolt_per_K": {"300 K": -164, "600 K": -168, "900 K": -172}, "gap_of_these_bands_eV": 1.98}, "ground_state": {"method": "r²SCAN+rVV10", "program": "dft", "energy_above_hull_meV_per_atom": 11, "magnetic_order": "none"}, "notes_on_the_results": {"notes": ["The bands have a gap of 1.98 eV, against a gap of 1.98 eV without spin–orbit coupling.", "Within 0.3 eV of their bottom, the conduction bands have minima at the zone-boundary point k = (0.5, 0.5, 0) (one valley), at the zone-boundary point k = (0.5, 0.5, 0) (one valley) and at the zone-boundary point k = (1, 0, −0.5) (one valley, 0.03 eV higher). Here k is in the reciprocal axes of the conventional cell. Valleys with a barrier of under 15 meV between them count as one. Where two bands cross, the interpolation can make the crossing look like a valley.", "The sums count the calculated bands' states within 1.2 eV of the band edges, with BoltzTraP2's limit on the Fermi function's argument (fd._FD_XMAX) set to 60. For the second set, our script finds the mean squared velocity at each energy in bins of 0.005 meV, on up to eight randomly shifted k-meshes.", "BoltzTraP2 interpolated the bands from 3,204 k-points that symmetry leaves distinct, and misses further points near the edges by about 2 meV. The crystal's lattice planes lie up to 9.5 Å apart, so each k-point near a band edge was put on a line of 16 across the zone, at right angles to those planes. As a check, the sums were repeated with lines of half as many, and with a Fourier series that is smoother from one line to the next, each time with other random shifts. That changes the given tables of Seebeck coefficients and conductivities by 2% or less, with a coefficient's size taken as at least 86 μV/K and at most 500.", "The undoped values hang on the gap, and the coefficient above all on the assumption that electrons and holes have the same relaxation time. At 900 K they hold only for a perfect crystal, since a real one's defects can outnumber so few carriers. At 300 and 600 K so few carriers cross the gap that they aren't given.", "The values without an axis are for grains of all orientations side by side. In so low a symmetry the axes are the conductivity's principal ones, which are found anew at each doping and temperature. It can conduct under 5% as well along the third as it does at best, so the coefficient there is of little use.", "The remaining notes are on the crystal's structure and ground state.", "The crystal's relaxation began in space group P-1 with 5 atoms in the primitive cell, and ended within 0.03 Å of the higher symmetry of space group C2/m."]}, "run_times": {"this_property": ["r²SCAN single point, 2 runs (5 atoms): 10 s (112 k-points) and 13 s (360 k-points) on 4 vCPUs (AMD EPYC).", "r²SCAN single point with band energies, 3 runs (5 atoms, 112 k-points): from 9 s (bands at 98 k-points) to 25 s (bands at 297 k-points) on 4 vCPUs (AMD EPYC), summing to 46 s.", "r²SCAN+SOC single point with band energies, 3 runs (5 atoms, 112 k-points): from 12 s (bands at 182 k-points) to 16 s (bands at 310 k-points) on 16 vCPUs (Intel Xeon), summing to 42 s.", "r²SCAN+SOC single point with band energies, 10 runs (5 atoms, 112 k-points): from 52 s (bands at 249 k-points) to 2.6 min (bands at 248 k-points) on 4 vCPUs (Intel Xeon), summing to 14 min.", "BoltzTraP2, band interpolation and Boltzmann transport, 2 runs (5 atoms, 6 bands, 3,204 irreducible k-points): 99 s to 2.7 min each on 16 vCPUs (AMD EPYC).", "BoltzTraP2, band interpolation and Boltzmann transport (5 atoms, 6 bands, 1,604 irreducible k-points): 43 s on 4 vCPUs (AMD EPYC).", "BoltzTraP2, band interpolation and search for valleys (5 atoms, 6 bands, 721 irreducible k-points): 13 s on 4 vCPUs (AMD EPYC).", "Together these used 2.4 vCPU-hours."]}}